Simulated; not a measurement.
{"formula": "Na3PaSn2S6", "space_group": "C2/m", "property": "refractive index and optical absorption", "method": {"name": "r²SCAN by independent particles, moved to HSE06's gap, without excitons, local fields, phonons or spin–orbit coupling", "program": "dft", "known_error": "In our tests on 54 crystals with direct gaps over 1.2 eV, it missed the refractive index measured below the gap by 3% on average, while Abbe numbers were about a quarter too high, and absorption near the edge was often only half the measured."}, "notes": ["If p, d or f levels of Pa form a band edge, spin–orbit coupling mixes them, which can brighten a weak or forbidden transition, though not one that parity forbids, and can shrink the spread between polarisations. r²SCAN misplaces the f levels of Pa, so the transitions from or to them are unreliable.", "The onsets share the error of HSE06's gap. In our three tests on gaps that end in an empty f level, HSE06 without spin–orbit coupling lay 0 to 1.1 eV above the measured optical gap.", "Coordinates of k are in the reciprocal axes of the conventional cell.", "The remaining notes are on the crystal's structure and ground state.", "Few compounds of Pa have been made, so a missing competing phase is likelier than usual.", "The gap in r²SCAN is typically 20 to 30% too narrow, by our tests.", "With spin–orbit coupling a gap in r²SCAN is usually too narrow, so it needn't be nearer the real one than the gap without."], "caution": "Some of these results are doubtful; see the notes after them.", "structure": {"cell": {"a": 7.142, "b": 12.379, "c": 6.895, "beta": 110.37}, "sites": [["Na", "2a", 0, 0, 0], ["Na", "4g", 0, 0.3268, 0], ["Pa", "2d", 0, 0.5, 0.5], ["Sn", "4h", 0, 0.1651, 0.5], ["S", "4i", 0.2662, 0, 0.7273], ["S", "8j", 0.2324, 0.3452, 0.7313]], "relaxed_in": "r²SCAN", "starting_structure": "a calculated one from the Alexandria database"}, "values": {"refractive_index_at_long_wavelengths": 2.58, "electronic_permittivity": 6.66, "refractive_index_at_589_nm": 2.84, "refractive_index_at_589_nm_by_polarisation": {"perpendicular to the ab plane": 2.5, "along b": 2.99, "along a": 2.99}, "birefringence_at_long_wavelengths": 0.341, "birefringence_at_589_nm": 0.492, "abbe_number": null, "onset_of_direct_absorption_at_1_per_μm_eV": 2.44, "onset_above_band_gap_eV": 0.44, "onset_of_direct_absorption_at_10_per_μm_eV": 2.82, "direct_absorption_at_589_nm_per_μm": 0.03, "efficiency_of_an_ideal_solar_cell_0.5_μm_thick_by_direct_absorption_percent": 12.4}, "ground_state": {"method": "r²SCAN", "program": "dft", "energy_above_hull_meV_per_atom": 19, "magnetic_order": "none"}, "notes_on_the_results": {"notes": ["Every transition is moved up by 0.82 eV, which makes the least direct gap 2.08 eV, as in HSE06. The band gap in HSE06 is 2.00 eV, and without phonons nothing is absorbed between the two.", "The transition across r²SCAN's least direct gap, at the zone-boundary point k = (0, 0, 0.5), is forbidden or nearly so: its Kane energy 2|p|²/m is under 0.01 eV. The first transition at that point whose mean Kane energy is 1 eV or more lies 2.23 eV higher.", "Direct absorption that is under 1 per μm, but can still matter in a thick piece, begins at the least direct gap of 2.08 eV.", "Some polarisation reaches 1 per μm at 2.42 eV, and at 2.55 eV all of them do, a spread of 0.13 eV. The first polarisation lies along b and the last perpendicular to the ab plane, 90° apart.", "Up to 9 eV, the mean ε₂, smoothed by 0.1 eV, has peaks of 2.3 at 3.0 eV, 13 at 4.3 eV, 12 at 6.0 eV and 5.5 at 8.5 eV.", "Light of 589 nm lies above the direct gap, so the index there is the real part of a complex one, which we haven't tested and which can change fast with the wavelength. The mean index rises by 0.3522 from 656 to 486 nm, for an Abbe number of 5.2, which doesn't count, since the crystal absorbs at or near those wavelengths.", "Sunlight (AM1.5G) offers 14.6 mA/cm² above the band gap of 2.00 eV, of which a film 500 nm thick on a mirror, with no reflection at its front, absorbs 8.0 by direct transitions. With only the radiative loss of a perfect absorber with that gap, a film's efficiency would be 12.4%.", "Spin–orbit coupling, which is left out, narrows the least direct gap by 0.12 eV, and may move the onsets by as much."]}, "run_times": {"this_property": ["HSE06 single point (12 atoms, 4×4×4 k-mesh): 85 s on 16 vCPUs (AMD EPYC).", "r²SCAN single point with independent-particle optics (12 atoms, 4×4×4 k-mesh, 117 bands, k·p interpolation between the k-points): 1.7 min on 4 vCPUs (Intel Xeon).", "r²SCAN single point with independent-particle optics (12 atoms, 4×4×4 k-mesh, 1 k-point for the optics, 31 empty bands): 16 s on 4 vCPUs (AMD EPYC).", "Together these used 30 vCPU-minutes."]}}